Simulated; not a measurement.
{"formula": "CaAgSn2", "space_group": "P4/mmm", "property": "optical response and colour of a metal", "method": {"name": "r²SCAN", "program": "dft", "known_error": "In our tests on 21 metals, its reflectance near 633 nm missed the measured one by 4 percentage points in the median, but by 19 to 28 in copper, TiN and AuAl₂, and in an earlier test by 38 in VN."}, "notes": ["The spectrum is that of independent particles, without local fields or spin–orbit coupling. The free electrons' damping isn't calculated, but taken as 0.1 eV. The transitions between bands are smeared by 0.1 eV, and their lifetimes, which would smooth peaks and dips, are left out.", "A reflectance is a flat surface's at normal incidence, and the colour is that of its mirror reflection in daylight. They and ε are means over polarisations. The film is free-standing and has that mean ε, and the sunlight is AM1.5G. The sphere is far smaller than the wavelength, and a value for a range is a mean over photon energy.", "r²SCAN puts the filled d bands of Ag too high, so any transitions from them begin too low, in a true metal by some tenths of an eV.", "The lowest plasmon is taken as the first energy at which ε₁ rises through zero with an ε₂ under 2, or under 5 if that zero is sharp. The strongest peak of energy loss can lie far higher. Over 8 eV ε₁ often grazes zero, so the plasmon can be many eV wide, and another zero could have counted. Its energy hasn't been tested against measurement.", "The remaining notes are on the crystal's structure and ground state.", "r²SCAN puts grey tin, the reference for Sn, about 0.1 eV per atom too far below white tin, the metal (against the real difference in Mehl et al., arXiv:2010.07168). So a metal's formation energy can be about 0.1 eV too high for each Sn atom, as our fit to measured intermetallics also finds, with a wide scatter. That changes its energy above the hull only where elemental Sn is a competing phase."], "caution": "The crystal's structure or ground state is in some doubt; see the notes after the results.", "structure": {"cell": {"a": 4.612, "c": 4.528}, "sites": [["Ca", "1a", 0, 0, 0], ["Ag", "1c", 0.5, 0.5, 0], ["Sn", "2e", 0, 0.5, 0.5]], "relaxed_in": "r²SCAN", "starting_structure": "a calculated one from the Alexandria database"}, "values": {"unscreened_plasma_energy_of_free_electrons_eV": 6.96, "least_unscreened_plasma_energy_over_polarisations_eV": 5.92, "polarisation_of_plasmon_and_onset": "across c", "lowest_plasmon_eV": 12.53, "interband_onset_eV": null, "reflectance_percent": {"450 nm": 68, "550 nm": 71, "633 nm": 71, "650 nm": 72}, "permittivity_at_633_nm": {"ε1": -15, "ε2": 16}, "interband_ε2": {"0.5 eV": 68, "0.75 eV": 66, "1 eV": 33, "1.25 eV": 25, "1.5 eV": 19, "2 eV": 15, "3 eV": 7.4, "5 eV": 4.7}, "plasmonic_quality_−ε1/ε2_at_633_nm": 0.93, "colour_CIELAB": {"L*": 88, "a*": -1, "b*": 2, "C*": 2}, "sunlight_absorbed_by_an_opaque_piece_percent": 25, "daylight_through_a_10_nm_film_percent": 26, "width_of_hyperbolic_range_eV": 0.0, "absorption_of_a_small_sphere_in_water_um2_per_um3": {"400 to 700 nm": 14, "700 to 1350 nm": 3.7}, "mean_interband_ε2_from_800_to_2500_nm": 41}, "ground_state": {"method": "r²SCAN", "program": "dft", "energy_above_hull_meV_per_atom": 114, "magnetic_order": "none"}, "notes_on_the_results": {"notes": ["The free electrons' plasma energy is 6.96 eV (7.4 across c and 5.9 along c). The plasmon is given for light polarised across c, where the crystal conducts best. With the transitions between bands, the lowest plasmon lies at 12.53 eV, where that polarisation's ε₁ rises through zero and ε₂, with the free electrons' part, is 0.43.", "Up to 8 eV, the mean ε₂ of the transitions between bands has a local peak of 76 at 0.6 eV. For light polarised across c, the ε₂ of the transitions between bands is already over 1 at 0.3 eV, the lowest energy that is looked at, so no onset is given. A clear window, in which it stays under 1 just above the plasmon, is looked for only where the plasmon lies under 5 eV.", "At 633 nm, by axis, ε is −21 + 15i across c and −3.5 + 18i along c. Depending on the polarisation, it reflects 79% across c and 56% along c, a contrast of 23 points.", "The absorption of a small sphere of it in water has no strong, clear peak between 0.5 and 5 eV, but rises to 97 μm² per μm³ by 5 eV. The sphere's plasmon needs ε₁ near −3.5 and a small ε₂.", "The remaining notes are on the crystal's structure and ground state.", "Another structure of this formula, one from Alexandria in space group I4/mmm, lies 37 meV per atom below the crystal."]}, "run_times": {"this_property": ["r²SCAN single point with independent-particle optics (4 atoms, 588 k-points, 294-point k-mesh for the optics, 63 bands, k·p interpolation between the k-points): 49 s on 4 vCPUs (Intel Xeon)."]}}